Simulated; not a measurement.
{"formula": "Cr2AlC", "space_group": "P6_3/mmc", "property": "the elastic constants, and the bulk, shear and Young's moduli", "method": {"name": "small strains, starting from the crystal as relaxed in vdW-DF-cx", "program": "VASP 6.6.1", "run_in": "vdW-DF-cx", "as_run": ["VASP strained the relaxed crystal, in vdW-DF-cx."], "in_general": "The cell is strained slightly along each independent direction, its atoms are relaxed, and the elastic constants are read from the stresses, in the ground state's own method and magnetic order. The moduli are Hill's means for a dense polycrystal at 0 K. They say how a perfect crystal gives at first, and nothing of when it yields or breaks. Our DFT code, VASP or ABINIT gives the forces and stresses, and our own scripts fit the constants to them. Outside our DFT code they also relax the atoms, and they correct VASP's stress for its cutoff."}, "notes": ["VASP strained the relaxed crystal, in vdW-DF-cx."], "structure": {"cell": {"a": 2.823, "c": 12.632}, "sites": [["Cr", "4f", "1/3", "2/3", 0.5848], ["Al", "2c", "1/3", "2/3", 0.25], ["C", "2a", 0, 0, 0]], "relaxed_in": "vdW-DF-cx", "starting_structure": "a calculated one from the Materials Project"}, "values": {"bulk_modulus_in_GPa": 186, "shear_modulus_in_GPa": 139, "Young's_modulus_in_GPa": 334}, "notes_on_the_results": {"notes": ["Elastic constants in GPa (atoms relaxed under strains of about 2%, x along a and y in the plane of a and b, averaged over magnetic domains): C₁₁ = 366, C₁₂ = 73.8, C₁₃ = 108, C₃₃ = 365, C₄₄ = 140.", "A polycrystal, by Hill's mean: bulk modulus 186 GPa, shear modulus 139 GPa, Young's modulus 334 GPa, Poisson's ratio 0.20."]}, "run_times": {"this_calculation": ["The learned potential PET-OMat, finite-difference Hessian to precondition DFT's relaxation, 7 runs (16 atoms): 11 to 13 s each on 4 vCPUs (Intel Xeon), summing to 84 s.", "VASP, vdW-DF-cx relaxation in a fixed cell for the elastic constants, 7 runs (16 atoms, 1,200 k-points, spin-polarised): from 29 min (2 steps) to 2.4 h (3 steps) on 32 vCPUs, summing to 10 h.", "Together these used 335 vCPU-hours."]}}